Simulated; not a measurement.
{"material": "amorphous Ge₄₆In₁₆Se₃₈", "family": "infrared chalcogenide glasses", "design": {"base": "Ge", "second": "In", "second_percent": 16, "third": "Se", "third_percent": 38, "fourth": null, "fourth_percent": 0}, "nominal_atomic_percent": {"Ge": 46.0, "In": 16.0, "Se": 38.0}, "method": "A learned potential (a NEP) cooled 6 melts of about 100 atoms (starting temperature 1200 K) at 0.7 K/ps, under 0.3 GPa, and another, PET-MAD, annealed them. r²SCAN+rVV10 then relaxed each glass's atoms and volume at 0 K. The melts were cooled under a load, which was chosen to bring six trial glasses near their measured densities. So fast a quench leaves more disorder than a real glass has, and the composition may really crystallise or unmix. The cells were relaxed in r²SCAN+rVV10 at one k-point, without spin, first by VASP and then more tightly by our DFT code, which moved a cell's atoms by up to 1.16 Å. The density, the neighbours, the spectrum and HSE06's levels are our DFT code's, of the cells as it left them. The moduli, the formation energy and any dielectric constant are VASP's, of the cells as VASP had left them. A cell counts as relaxed if no force is over 0.15 eV/Å. A learned potential proposes how the ions follow a strain or a field, and directions in which it slides are pinned. That can leave one cell's modulus a fifth too high. The moduli are Voigt's averages, an upper bound. Neighbours are counted within 0.4 Å of the sum of their covalent radii but not across four-membered rings, and their means are over the atoms. The mean bond length averages each kind of bond's median. The formation energy is from the elements' crystals and molecules, whose runs had their own cutoff and k-meshes, with no correction. The electrons' responses are plain r²SCAN's. The spectrum is our DFT code's, of independent electrons on a 2×2×2 mesh, with the empty bands raised by HSE06's shift. Tauc's line is fitted where α is 100,000 to 400,000 per cm. The index is at 1550 nm, from that spectrum alone. The index leaves out the defects' absorption, below the Tauc gap or under 0.25 eV in r²SCAN. A nearly gapless cell's index can be a fifth from the others'. In plain r²SCAN the mean gap of the cells is 0.44 eV at Γ, but 0.20 eV on the spectrum's mesh, so a gap at Γ can overstate a cell's band gap.", "check_against_measurements": {"summary": "Against measurements on chalcogenide films and glasses, this method's mean error, and its root-mean-square error in a change, were: density 3% low and 4% (32 cases, and 1 with no value); Young's modulus 14% low and 20% (32 cases); index 7% high and 11% (18 cases); dielectric constant κ 4% high and 24% (8 cases, and 2 with no value); Tauc gap 22% low and 29% (27 cases). Over amorphous materials of all sorts, they were 1% high and 2% for 50 bond lengths, and 1% high and 13% for 53 coordination numbers. Between like materials the Tauc gap did no better than predicting no change. There were too few cases to judge dielectric constant κ. No formation energy or thermal conductivity was compared. The check didn't have our DFT code's relaxation, spectra and levels, so the errors with those are untested.", "properties": {"density": {"bar": "met", "least_change_taken_as_resolved": "10%"}, "Young's modulus": {"bar": "missed, with an error in a change of 20%, against a bar of 13% and 44% for predicting no change", "least_change_taken_as_resolved": "22%"}, "refractive index": {"bar": "missed, with an error in a change of 11%, against a bar of 3.5% and 22% for predicting no change", "least_change_taken_as_resolved": "13%"}, "mean bond length": {"bar": "missed, with an error in a change of 2.7% among films, against a bar of 2% and 22% for predicting no change", "least_change_taken_as_resolved": "4%"}, "mean coordination number": {"bar": "missed, with an error in a change of 13% (15% among films), against a bar of 10% and 69% for predicting no change", "least_change_taken_as_resolved": "17%"}}, "failed": {"Tauc gap, between like materials": "an error in a change of 29%, against a bar of 9% and 24% for predicting no change"}}, "density_g_per_cm3": {"mean": 5.323, "standard_error": 0.026, "cells": 6}, "youngs_modulus_gpa": null, "refractive_index": null, "tauc_gap_ev": {"mean": 0.456, "standard_error": 0.041, "cells": 6}, "mean_coordination": {"mean": 3.413, "standard_error": 0.041, "cells": 6}, "mean_bond_length_angstrom": {"mean": 2.566, "standard_error": 0.006, "cells": 6}, "formation_energy_ev_per_atom": {"mean": -0.165, "standard_error": 0.005, "cells": 6}, "reuss_lower_bound_on_youngs_modulus_gpa": null, "neighbours": {"Ge": {"Ge": {"number": 2.362, "median_distance_angstrom": 2.497}, "In": {"number": 0.275, "median_distance_angstrom": 2.684}, "Se": {"number": 1.246, "median_distance_angstrom": 2.454}}, "In": {"Ge": {"number": 0.792, "median_distance_angstrom": 2.684}, "In": {"number": 0.229, "median_distance_angstrom": 2.881}, "Se": {"number": 2.781, "median_distance_angstrom": 2.747}}, "Se": {"Ge": {"number": 1.509, "median_distance_angstrom": 2.454}, "In": {"number": 1.171, "median_distance_angstrom": 2.747}}}, "spectrum": {"note": "Near and below the gap it includes the defect states that so fast a quench leaves. There one cell's transition can dominate, and so coarse a mesh can exaggerate it. Points that those lowest transitions dominate are left out.", "photon_energy_ev": [1.0, 1.5, 2.0, 2.5, 3.0, 3.5], "epsilon_2": [7.208, 8.204, 9.966, 11.496, 12.27, 13.018]}, "each_cells_hse06_gap_between_levels_at_gamma_ev": [0.631, 0.683, 0.51, 0.76, 0.664, 0.694], "hse06_shift_of_the_spectrum_ev": 0.274, "each_cells_refractive_index": [null, null, 4.1, null, 4.04, 4.527], "notes_on_the_results": {"why_null": "Values of refractive_index and each_cells_refractive_index that aren't known to be sound are left out. Values of youngs_modulus_gpa and reuss_lower_bound_on_youngs_modulus_gpa that aren't known to be sound are left out.", "remarks": ["Cell 1 gave no response to a field. As VASP had left it, its gap in r²SCAN is under 0.25 eV on the spectrum's finer mesh, which is too narrow for a finite field, and its response is left out.", "Cell 2 gave no response to a field. As VASP had left it, its gap in r²SCAN is under 0.25 eV on the spectrum's finer mesh, which is too narrow for a finite field, and its response is left out.", "Cell 3 gave no response to a field. As VASP had left it, its gap in r²SCAN is under 0.25 eV, which is too narrow for a finite field.", "Cell 4 gave no response to a field. As VASP had left it, its gap in r²SCAN is under 0.25 eV on the spectrum's finer mesh, which is too narrow for a finite field, and its response is left out.", "HSE06's highest filled and lowest empty levels at Γ may be a defect's.", "HSE06's shift is how much further apart it puts the six levels on each side of the gap, on average, than r²SCAN does.", "Tauc's line is fitted to the cells' mean r²SCAN spectrum of independent electrons, raised by HSE06's shift, where α is 100,000 to 400,000 cm⁻¹.", "The cells that have a spectrum have a mean density of 5.323 g/cm³."]}, "run_times": ["melt and quench on a learned NEP in LAMMPS, and an anneal on PET-MAD-S 1.6, 6 runs (100 atoms): 1,001 to 1,345 s each on 4 vCPUs (AMD EPYC).", "r²SCAN+rVV10 relaxation in our DFT code, 6 runs (100 atoms): 80 to 201 s each on 8 vCPUs (AMD EPYC, Intel Xeon).", "r²SCAN optical spectrum and HSE06 levels in our DFT code, 6 runs (100 atoms): 96 to 176 s each on 16 vCPUs (AMD EPYC, Intel Xeon)."]}